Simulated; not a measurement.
{"formula": "C8H13BaCoNO10", "space_group": "P-1", "property": "effective masses", "method": {"name": "r²SCAN+U+rVV10 without spin–orbit coupling or phonons, as the bare bands' conductivity masses, averaged over each edge's carriers at 300 K", "program": "The DFT code and BoltzTraP2 26.3.1"}, "notes": ["A carrier's mass is the harmonic mean over directions.", "The distance to the next band is the least at one k-point, among the states within 0.1 eV of the edge.", "A density-of-states mass is that of one band with both spins which would hold as many carriers.", "The moments are held in their order, which a real crystal may have lost at 300 K. Another order, even of nearly the same energy, can halve or double a heavy mass.", "Values are capped at 50 mₑ. A heavier mass is only rough, and the interpolation's noise can make it far too light.", "These masses can depend strongly on the U, and with the same U two codes differed by a quarter in one of our tests. Real carriers in such a crystal may hop as small polarons, which are left out.", "Coordinates of k are in the reciprocal axes of the conventional cell.", "The remaining notes are on the crystal's structure and ground state.", "In our tests on oxides, the gap in r²SCAN with a U missed measured ones by 0.5 eV on average, and was about as often too wide as too narrow.", "r²SCAN+U+rVV10 can choose the wrong magnetic order, or give one to a crystal that really has none."], "caution": "Some of these results are doubtful; see the notes after them.", "values": {"electron_mass_mₑ": 15, "electron_masses_by_direction_mₑ": {"at 11° from c": 7.1, "at 18° from b": 19, "at 2° from the normal to the bc plane": "over 50"}, "electron_density_of_states_mass_mₑ": 6.2, "effective_density_of_conduction_states_at_300_K_per_cm3": 3.9e+20, "conduction_bottom_at": "zone-boundary point k = (0.5, 0.5, 0)", "distance_to_the_next_conduction_band_of_its_spin_eV": 0.06, "distance_to_the_conduction_bottom_of_the_other_spin_eV": 0.47, "hole_mass_mₑ": 7.3, "hole_masses_by_direction_mₑ": {"at 17° from [01−1]": 4.9, "at 12° from [1−1−1]": 7.1, "at 13° from a": 15}, "hole_density_of_states_mass_mₑ": 3.3, "effective_density_of_valence_states_at_300_K_per_cm3": 1.5e+20, "valence_top_at": "Γ", "distance_to_the_next_valence_band_of_its_spin_eV": 0.05, "distance_to_the_valence_top_of_the_other_spin_eV": 0.46}, "structure": {"cell": {"a": 9.278, "b": 9.501, "c": 9.546, "alpha": 61.59, "beta": 62.6, "gamma": 63.8}, "sites": [["Ba", "2i", 0.25, 0.1417, 0.0178], ["Co", "2i", 0.1844, 0.9244, 0.708], ["C", "2i", 0.0396, 0.7748, 0.3162], ["C", "2i", 0.1987, 0.6346, 0.2957], ["C", "2i", 0.2012, 0.5864, 0.9254], ["C", "2i", 0.3556, 0.5699, 0.7723], ["C", "2i", 0.3971, 0.8616, 0.3987], ["C", "2i", 0.4262, 0.8476, 0.8555], ["C", "2i", 0.4886, 0.2611, 0.4934], ["C", "2i", 0.4841, 0.2864, 0.2248], ["O", "2i", 0.0531, 0.9236, 0.2352], ["O", "2i", 0.0123, 0.1875, 0.3292], ["O", "2i", 0.1137, 0.733, 0.9275], ["O", "2i", 0.1008, 0.2524, 0.5914], ["O", "2i", 0.1304, 0.4321, 0.7366], ["O", "2i", 0.1653, 0.4568, 0.0387], ["O", "2i", 0.2678, 0.9668, 0.4595], ["O", "2i", 0.3044, 0.9688, 0.8098], ["O", "2i", 0.4386, 0.8591, 0.2561], ["O", "2i", 0.48, 0.8352, 0.9599], ["N", "2i", 0.422, 0.7146, 0.6857], ["H", "2i", 0.018, 0.4654, 0.8162], ["H", "2i", -0.0193, 0.294, 0.3408], ["H", "2i", 0.1148, 0.3842, 0.6755], ["H", "2i", 0.0922, 0.1089, 0.3922], ["H", "2i", 0.1743, 0.5141, 0.3763], ["H", "2i", 0.2511, 0.644, 0.1642], ["H", "2i", 0.2912, 0.6515, 0.3225], ["H", "2i", 0.3116, 0.5622, 0.6884], ["H", "2i", 0.3611, 0.2653, 0.3104], ["H", "2i", 0.3866, 0.2066, 0.5381], ["H", "2i", 0.4294, 0.3786, 0.5185], ["H", "2i", 0.451, 0.4517, 0.809], ["H", "2i", 0.457, 0.4073, 0.1272]], "relaxed_in": "r²SCAN+U+rVV10 (U = 2.3 eV on Co)", "starting_structure": "a measured one from the Crystallography Open Database"}, "ground_state": {"method": "r²SCAN+U+rVV10", "program": "dft", "energy_above_hull_meV_per_atom": 107, "magnetic_order": "ferromagnetic", "kind_of_order_is_decided_in_this_method": false}, "notes_on_the_results": {"notes": ["Electrons, whose edge lies at the zone-boundary point k = (0.5, 0.5, 0): 7.11 mₑ at 11° from c, 19.3 at 18° from b and 250 at 2° from the normal to the bc plane, with a harmonic mean of 15.3. Their density-of-states mass, that of one band with both spins which would hold as many carriers as all their valleys do, is 6.19 mₑ. At the edge's own wavevector, the next band of its spin lies 0.15 eV higher. Among the states within 0.1 eV of the edge, that vertical distance falls to about 0.06 eV. The other spin's edge lies about 0.47 eV higher.", "HSE06 puts the conduction bottom at zone-boundary point k = (0, 0.5, 0), so the electrons' masses may differ from these.", "The remaining notes are on the crystal's structure and ground state.", "The crystal's relaxation moved far from the starting structure.", "Its volume ends 8% smaller than in the measured structure from which it began.", "The lowest calculated mixture of competing phases rests on the fitted energy of Co, with which that metal's compounds are usually off by 0.1 eV for each of its atoms, and seldom by over 0.3. Alloys and other metal-rich compounds of Co are left out in r²SCAN+U+rVV10, and one of them might lower the mixture.", "The magnetic order is undecided, since the lowest states are too close to rank with confidence.", "The gap depends on the order: in r²SCAN+U+rVV10 and on the same k-points, another state, with opposed spins and no net moment, has a gap that is 0.16 eV wider."], "on_the_method": {"known_error": "We have no test on magnets or on bands as narrow as its electrons' and holes', whose masses depend strongly on the functional and the U, and whose real carriers often hop as small polarons."}}, "run_times": {"this_property": ["r²SCAN+U+rVV10 single point with band energies, 6 runs (68 atoms, 4×4×4 k-mesh, spin-polarised): from 2.1 min (bands at 20 k-points) to 6.5 min (bands at 320 k-points) on 16 vCPUs (Intel Xeon), summing to 24 min.", "BoltzTraP2, band interpolation and Boltzmann transport (68 atoms, 7 bands, 344 irreducible k-points): 5 s on 4 vCPUs (Intel Xeon).", "Together these used 6.3 vCPU-hours."]}}